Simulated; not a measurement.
{"formula": "WCo7", "space_group": "P-6m2", "property": "electric field gradients and quadrupole couplings", "method": {"name": "r²SCAN", "program": "dft", "known_error": "In our tests on 74 crystals, none a known magnet or with a U, 83 quadrupole couplings lay typically 10% from the measured ones, but small ones can be far off, and in four salts with nearly degenerate d orbitals Fe's Mössbauer splittings were mostly 1.6 to 3 times too large."}, "notes": ["The gradients are for atoms at rest. Vzz is the tensor's principal value of largest size. A coupling is the size of eQVzz/h, for the isotope's tabulated quadrupole moment Q (Stone, IAEA, INDC(NDS)-0833, 2021). A site's number counts its element's sites in the structure's order.", "Spin–orbit coupling is left out, which can move the gradients at and beside W. In our tests it moved some heavy elements' by next to nothing, and Bi's in Bi₂Se₃ by over half.", "We haven't compared a gradient at W with measurement, so the known error doesn't cover it.", "The gradients are those of the magnetic state, whose order, uneven filling of the orbitals or slight distortion can give a site a gradient or an asymmetry that the structure's symmetry forbids. Where it makes a site's atoms differ, the largest is given. An NQR line leaves out the hyperfine field of that order, which would split it.", "The remaining notes are on the crystal's structure and ground state.", "r²SCAN puts the magnetic metals Cr, Fe and Co too low in energy beside many of their compounds, so one that has been made can seem unstable, most of all where that element is among its competing phases.", "r²SCAN can give a metal moments that are too large, or that the real one lacks, and can choose the wrong order."], "caution": "Some of these results are doubtful; see the notes after them.", "values": {"sites": {"W": {"Vzz_1e21_V_per_m2": -6.45, "asymmetry": 0.0}, "Co1": {"Vzz_1e21_V_per_m2": -0.21, "asymmetry": 0.0, "Vzz_axis": "along c", "isotope": "59Co", "quadrupole_coupling_size_MHz": 2.11, "highest_NQR_line_MHz": 0.451}, "Co2": {"Vzz_1e21_V_per_m2": 0.39, "asymmetry": 0.18, "Vzz_axis": "along c", "isotope": "59Co", "quadrupole_coupling_size_MHz": 3.97, "highest_NQR_line_MHz": 0.848}, "Co3": {"Vzz_1e21_V_per_m2": -1.94, "asymmetry": 0.55, "Vzz_axis": "along c", "isotope": "59Co", "quadrupole_coupling_size_MHz": 19.7, "highest_NQR_line_MHz": 4.09}}}, "structure": {"cell": {"a": 5.03, "c": 4.048}, "sites": [["W", "1a", 0, 0, 0], ["Co", "1d", "1/3", "2/3", 0.5], ["Co", "3j", 0.4991, 0.5009, 0], ["Co", "3k", 0.8277, 0.1723, 0.5]], "relaxed_in": "r²SCAN", "starting_structure": "an ordered model of a disordered alloy, made by putting other elements into a structure from the Materials Project or the Crystallography Open Database and relaxing it with the learned potential PET-OMat"}, "ground_state": {"method": "r²SCAN", "program": "dft", "energy_above_hull_meV_per_atom": 161, "magnetic_order": "ferromagnetic"}, "notes_on_the_results": {"notes": ["By Löwdin's projections, Co1's d orbitals hold 7.72 electrons, and dxy + dx²−y² − (dxz + dyz)/2 − dz² is +0.01, with z along the axis of Vzz; Co2's d orbitals hold 7.82 electrons, and dxy + dx²−y² − (dxz + dyz)/2 − dz² is +0.04, with z along the axis of Vzz; Co3's d orbitals hold 7.83 electrons, and dxy + dx²−y² − (dxz + dyz)/2 − dz² is −0.02, with z along the axis of Vzz. These counts move charge from anions to cations, so they compare only between sites with like neighbours, and to about 0.03 electron. A positive imbalance makes Vzz more positive, but uneven p orbitals, which aren't counted, often outweigh it.", "At W, a coarser mesh of k-points may change the gradient by up to a quarter, or by 0.04 × 10²¹ V/m² where it is small."]}, "run_times": {"this_property": ["r²SCAN single point with electric field gradients, 2 runs (8 atoms, spin-polarised): 63 s (2,704 k-points) and 1.7 min (5,120 k-points) on 16 vCPUs (AMD EPYC).", "r²SCAN single point (8 atoms, 1,200 k-points, spin-polarised): 1.8 min on 4 vCPUs (AMD EPYC).", "Together these used 51 vCPU-minutes."]}}